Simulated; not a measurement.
{"formula": "Hf2CP", "space_group": "R-3m", "property": "electric field gradients and quadrupole couplings", "method": {"name": "r²SCAN", "program": "dft", "known_error": "In our tests on 74 crystals, 83 quadrupole couplings of various elements lay typically 10% from the measured ones, and within 25% four times in five, though small ones can be far off."}, "notes": ["The gradients are for atoms at rest. Vzz is the tensor's principal value of largest size. A coupling is the size of eQVzz/h, for the isotope's tabulated quadrupole moment Q (Stone, IAEA, INDC(NDS)-0833, 2021).", "Spin–orbit coupling is left out, which can move the gradients at and beside Hf. In our tests it moved some heavy elements' by next to nothing, and Bi's in Bi₂Se₃ by over half."], "caution": "Some of these results are doubtful; see the notes after them.", "structure": {"cell": {"a": 3.439, "c": 17.682}, "sites": [["Hf", "6c", 0, 0, 0.2627], ["C", "3a", 0, 0, 0], ["P", "3b", 0, 0, 0.5]], "relaxed_in": "r²SCAN", "starting_structure": "a calculated one from the Alexandria database"}, "values": {"sites": {"Hf": {"Vzz_1e21_V_per_m2": 2.43, "asymmetry": 0.0, "Vzz_axis": "along c", "isotope": "177Hf", "quadrupole_coupling_size_MHz": 198, "highest_NQR_line_MHz": 42.3}, "C": {"Vzz_1e21_V_per_m2": -0.04}, "P": {"Vzz_1e21_V_per_m2": -0.18, "asymmetry": 0.0}}}, "ground_state": {"method": "r²SCAN", "program": "dft", "energy_above_hull_meV_per_atom": 62, "magnetic_order": "none"}, "notes_on_the_results": {"notes": ["At C and P, a coarser mesh of k-points may change the gradient by up to a quarter, or by 0.04 × 10²¹ V/m² where it is small.", "At C the asymmetry comes out as 0.00. Only Vzz is given as a value, and it shows only that the gradient is near zero, since in a metal so small a one may be mostly the k-mesh's noise.", "The remaining notes are on the crystal's structure and ground state.", "Another structure of this formula, one from Alexandria in space group P6_3/mmc, lies 37 meV per atom below the crystal."]}, "run_times": {"this_property": ["r²SCAN single point with electric field gradients (4 atoms, 16,384 k-points): 18 s on 16 vCPUs (Intel Xeon).", "r²SCAN single point with electric field gradients (4 atoms, 6,912 k-points): 25 s on 4 vCPUs (Intel Xeon).", "Together these used 6.5 vCPU-minutes."]}}